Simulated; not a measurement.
{"formula": "PbLa2S4", "space_group": "I-42d", "property": "effective masses", "method": {"name": "r²SCAN without spin–orbit coupling or phonons, as the bare bands' conductivity masses, averaged over each edge's carriers at 300 K", "program": "The DFT code and BoltzTraP2 26.3.1", "known_error": "Without spin–orbit coupling, masses in compounds of Tl, Pb, Bi, Po or At can be far off, and in our tests on two lead chalcogenides were about four times the measured ones or more."}, "notes": ["A carrier's mass is the harmonic mean over directions.", "The distance to the next band is the least at one k-point, among the states within 0.1 eV of the edge.", "Spin–orbit coupling on its heavy atoms can change the masses markedly.", "Coordinates of k are in the reciprocal axes of the conventional cell.", "The remaining notes are on the crystal's structure and ground state.", "The gap in r²SCAN is typically 20 to 30% too narrow, by our tests.", "With spin–orbit coupling a gap in r²SCAN is usually too narrow, so it needn't be nearer the real one than the gap without."], "caution": "The crystal's structure or ground state is in some doubt; see the notes after the results.", "values": {"electron_mass_mₑ": 0.69, "electron_masses_by_direction_mₑ": {"in the ab plane": 1.0, "along c": 0.42}, "electron_density_of_states_mass_mₑ": 1.1, "effective_density_of_conduction_states_at_300_K_per_cm3": 2.8e+19, "conduction_bottom_at": "near k = (0, 0, 0.33)", "distance_to_the_next_conduction_band_eV": 0.37, "hole_mass_mₑ": 1.5, "hole_masses_by_direction_mₑ": {"in the ab plane": 1.0, "along c": 14}, "hole_density_of_states_mass_mₑ": 4.8, "effective_density_of_valence_states_at_300_K_per_cm3": 2.6e+20, "valence_top_at": "near k = (0.46, 0.46, 0.06)", "distance_to_the_next_valence_band_eV": 0.0}, "structure": {"cell": {"a": 8.831, "c": 8.785}, "sites": [["Pb", "4a", 0, 0, 0], ["La", "8d", 0.3642, 0.25, 0.125], ["S", "16e", 0.0739, 0.1748, 0.3085]], "relaxed_in": "r²SCAN", "starting_structure": "a calculated one from the Materials Project"}, "ground_state": {"method": "r²SCAN", "program": "dft", "energy_above_hull_meV_per_atom": 14, "magnetic_order": "none"}, "notes_on_the_results": {"notes": ["The remaining notes are on the crystal's structure and ground state.", "Learned potentials relaxed some other structures of this formula and put them higher, and DFT didn't calculate them, so one may still be lower."]}, "run_times": {"this_property": ["r²SCAN single point with band energies, 2 runs (14 atoms, 3×3×3 k-mesh): 16 s (bands at 2 k-points) and 27 s (bands at 27 k-points) on 4 vCPUs (Intel Xeon).", "r²SCAN single point with band energies, 5 runs (14 atoms, 3×3×3 k-mesh): from 15 s (bands at 258 k-points) to 70 s (bands at 320 k-points) on 16 vCPUs, summing to 3.4 min.", "BoltzTraP2, band interpolation and Boltzmann transport (14 atoms, 9 bands, 561 irreducible k-points): 15 s on 4 vCPUs (Intel Xeon).", "Together these used 59 vCPU-minutes."]}}